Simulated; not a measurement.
{"formula": "LaIrGe", "space_group": "Pnma", "property": "plasma frequency and Fermi velocity", "method": {"name": "r²SCAN", "program": "The DFT code and BoltzTraP2 26.3.1", "known_error": "In our tests on 28 metals, its plasma frequencies missed the measured ones by 13% in the median and were mostly too high, most of all in the magnets Fe and FeSn, at 1.7 and 2.6 times the measured."}, "notes": ["BoltzTraP2 interpolated the bands from 980 irreducible k-points. The sums over the Fermi surface are at 300 K, without spin–orbit coupling. The plasma frequency is Drude's, unscreened. All electrons are taken to have one mean free path λ, which isn't calculated. Correlations that make electrons heavier are left out."], "caution": "The crystal's structure or ground state is in some doubt; see the notes after the results.", "structure": {"cell": {"a": 7.363, "b": 4.55, "c": 7.445}, "sites": [["La", "4c", 0.0245, 0.25, 0.1905], ["Ir", "4c", 0.3045, 0.25, 0.9051], ["Ge", "4c", 0.1702, 0.25, 0.5835]], "relaxed_in": "r²SCAN", "starting_structure": "a calculated one from the Alexandria database"}, "values": {"plasma_frequency_eV": 3.18, "rms_fermi_velocity_1e5_m_per_s": 3.85, "resistivity_times_mean_free_path_1e-16_ohm_m2": 20.7, "lowest_plasma_frequency_eV": 3.0, "highest_plasma_frequency_eV": 3.52, "resistivity_times_mean_free_path_along_best_axis_1e-16_ohm_m2": 17.9, "resistivity_times_mean_free_path_along_worst_axis_1e-16_ohm_m2": 22.9}, "ground_state": {"method": "r²SCAN", "program": "dft", "energy_above_hull_meV_per_atom": 56, "magnetic_order": "none"}, "notes_on_the_results": {"notes": ["The plasma frequency is 3.52 eV along b, 3.01 along a and 3.00 along c, with a root mean square of 3.18. On their own k-mesh, these sums have 0.54 states per eV and atom at the Fermi level.", "The resistivity times λ is 17.9 × 10⁻¹⁶ Ω m² along b, 22.2 along c and 22.9 along a, with a harmonic mean of 20.7.", "The remaining notes are on the crystal's structure and ground state.", "The crystal lies 56 meV per atom above another structure of this formula, one built by analogy with a form of LaIrSi, in space group P2_13.", "Another structure of this formula, one from the Materials Project in space group I4_1md, lies 50 meV per atom below the crystal."]}, "run_times": {"this_property": ["r²SCAN single point with band energies, 7 runs (12 atoms, 180 k-points): from 12 s (bands at 320 k-points) to 53 s (bands at 980 k-points) on 16 vCPUs, summing to 2.9 min.", "BoltzTraP2, band interpolation and Boltzmann transport, 4 runs (12 atoms, 8 bands): from 5 s (160 irreducible k-points) to 7 s (980 irreducible k-points) on 4 vCPUs (Intel Xeon), summing to 24 s.", "Together these used 48 vCPU-minutes."]}}